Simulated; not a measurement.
{"formula": "Na2CaIrO4", "space_group": "P2/m", "property": "magnetic ground state among collinear orders", "method": {"name": "r²SCAN", "program": "The DFT code, and the DFT code for spin–orbit coupling, in r²SCAN's locally collinear form", "known_error": "On oxides and halides that come out as metals without a U in our tests, it told rightly whether a magnet has a net moment or is an antiferromagnet in 25 of 44, and gave moments to 32 of 38 that have no magnetic order. Its competing phases and elements may have used any of our builds. Put on one zero, their energies agreed within 0.13 meV per atom in nine of ten, but about one magnetic run in fifty ended in another state."}, "notes": ["The moments are spins alone, and a site's is that within a sphere whose radius is about 0.4 of its atom's shortest bond. That holds only a third to three quarters of a 4d or 5d ion's spin.", "A label such as O1 counts that element's sites, in the structure's order.", "The values with spin–orbit coupling rest on a further run, with no atom moved and the spins started along c. All the others leave it out.", "The ground state's two gaps alone don't show whether spin–orbit coupling has inverted the bands.", "Without a U, r²SCAN can turn an insulating oxide or halide with moments into a metal.", "The magnetic orders were compared without spin–orbit coupling, which is strong on Ir, and can change which is lowest.", "r²SCAN can give a metal moments that are too large, or that the real one lacks, and can choose the wrong order."], "caution": "Some of these results are doubtful; see the notes after them.", "structure": {"cell": {"a": 5.503, "b": 3.252, "c": 5.666, "beta": 109.13}, "sites": [["Na", "1a", 0, 0, 0], ["Na", "1e", 0.5, 0.5, 0], ["Ca", "1f", 0, 0.5, 0.5], ["Ir", "1g", 0.5, 0, 0.5], ["O", "2m", 0.2701, 0, 0.7198], ["O", "2n", 0.3023, 0.5, 0.3012]], "relaxed_in": "r²SCAN", "starting_structure": "a calculated one from the Alexandria database"}, "values": {"magnetic_order": "antiferromagnetic", "kind_of_order_is_decided_in_this_method": false, "net_moment_μB_per_formula_unit": 0.0, "site_moments_μB": {"Ir": [0.45, -0.45], "O1": [0.09, -0.09], "O2": [0.08, -0.08]}, "with_spin_orbit": {"sizes_of_spin_moments_μB": {"Ir": 0.41}}, "without_it_on_the_same_k_points": {"sizes_of_spin_moments_μB": {"Ir": 0.45}}, "list_of_orders": [{"order": "the ground state's order (spins opposed in none of the Ir–Ir pairs at 3.25 Å, none at 5.50 Å and all at 5.67 Å)", "energy_meV_per_magnetic_atom": -2.3}, {"order": "spins opposed in none of the Ir–Ir pairs at 3.25 Å, none at 5.50 Å and half at 5.67 Å", "energy_meV_per_magnetic_atom": -1.3}, {"order": "parallel spins", "energy_meV_per_magnetic_atom": 0}, {"order": "spins opposed in none of the Ir–Ir pairs at 3.25 Å, all at 5.50 Å and all at 5.67 Å", "energy_meV_per_magnetic_atom": 2.9}, {"order": "spins opposed in all of the Ir–Ir pairs at 3.25 Å, all at 5.50 Å and none at 5.67 Å (0.3 μB on Ir)", "energy_meV_per_magnetic_atom": 56}]}, "ground_state": {"method": "r²SCAN", "program": "The DFT code, and the DFT code for spin–orbit coupling, in r²SCAN's locally collinear form", "energy_above_hull_meV_per_atom": 47}, "notes_on_the_results": {"notes": ["By their coarse meshes of k-points, the list's energies can be several meV off.", "The magnetic order is undecided, since the lowest states are too close to rank with confidence. One of them has a net moment of 1.0 μB per formula unit, and the values are for another. Spins are parallel out to 5.50 Å, and opposed in all of the Ir–Ir pairs at 5.67 Å and in none at 6.39 Å. The spins form alternating (001) layers, 5.4 Å apart.", "This is the lowest state found from 12 collinear starts. The list's distances and energies, per Ir, are from rougher runs with fewer k-points, on the structure relaxed from parallel spins. With the full k-points, and relaxed only where that promised a gain, this state lies 1.9 meV per Ir below parallel spins. Relaxing this order promised next to no gain, so its structure is the one to which the parallel start relaxed. The list leaves out further states, from +2.9 up.", "The run with the coupling has a gap of 0.14 eV, and the ground state has none without it, where one under 0.05 eV counts as none. The spins' common axis was held where it started, and another may be lower in energy.", "With spin–orbit coupling, Ir's spin density can point many ways within each atom, and r²SCAN has no unique form for that. The run with it takes the locally collinear form, which follows the spin's direction at each point. The gap and Ir's spin can depend strongly on that choice, and on the code. The projected form, which is the DFT code's default and takes only the spin along one axis, tends to give narrower gaps, and the multicollinear form wider ones. None is known to be the most accurate.", "The integral of the spin density's size, whatever its direction, is 1.02 μB per formula unit with the coupling and 1.03 without it."]}}